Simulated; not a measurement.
{"formula": "K2HgPu3O12", "space_group": "P-1", "property": "magnetic ground state among collinear orders", "method": {"name": "r²SCAN", "program": "dft", "known_error": "On compounds of Ce, Yb and the actinides in our tests, it told rightly whether a magnet has a net moment or is an antiferromagnet in 29 of 41, and gave moments to 30 of 43 that have no magnetic order."}, "notes": ["The moments are spins alone, and a site's is that within a sphere whose radius is about 0.4 of its atom's shortest bond.", "A label such as Pu2 counts that element's sites, in the structure's order.", "The values with spin–orbit coupling rest on a further run, with no atom moved and the spins started along c. All the others leave it out. A small change in an actinide's spin doesn't show that the coupling matters little.", "A partly filled 5f shell has several states in r²SCAN, and a calculation can end in one that is up to 0.1 eV per atom above the lowest, with another gap and another ranking of the magnetic orders. An order of the 5f electrons can distort a crystal far more here than it really does: in our tests it strained a cubic one by 3.5%.", "The moments on plutonium are the spins alone, without the orbital moment, which opposes the spin and is usually as large or larger. The real moments on plutonium, and their order, may be quite different, or they may vanish.", "r²SCAN puts the filled 5f levels of plutonium too high and the empty ones too low, so the real gap may be much wider than r²SCAN's, as it was by 1.5 to 2 eV in our tests of three dioxides.", "With spin–orbit coupling a gap in r²SCAN is usually too narrow, so it needn't be nearer the real one than the gap without."], "caution": "Some of these results are doubtful; see the notes after them.", "values": {"magnetic_order": "ferrimagnetic", "kind_of_order_is_decided_in_this_method": false, "net_moment_μB_per_formula_unit": 2.0, "magnetisation_T": 0.074, "site_moments_μB": {"Pu2": 1.04, "Pu3": -1.14, "Pu1": 1.63, "O6": 0.03, "O4": 0.05, "O2": -0.08, "O3": -0.09, "O1": -0.05, "O5": 0.06}, "with_spin_orbit": {"sizes_of_spin_moments_μB": {"Pu": {"from": 0.99, "to": 1.48}}, "net_spin_moment_μB_per_formula_unit": 1.86}, "without_it_on_the_same_k_points": {"sizes_of_spin_moments_μB": {"Pu": {"from": 1.04, "to": 1.63}}, "net_spin_moment_μB_per_formula_unit": 2.0}, "list_of_orders": [{"order": "the ground state's order (spins opposed in none of the Pu1–Pu2 pairs at 3.93 Å, all of the Pu1–Pu3 pairs at 3.98 Å, all of the Pu2–Pu3 pairs at 3.99 Å and all at 6.04 Å)", "energy_meV_per_magnetic_atom": -3.2}, {"order": "spins opposed in none of the Pu1–Pu2 pairs at 3.93 Å, all of the Pu1–Pu3 pairs at 3.98 Å, all of the Pu2–Pu3 pairs at 3.99 Å and none at 6.04 Å", "energy_meV_per_magnetic_atom": -3.0}, {"order": "spins opposed in none of the Pu1–Pu2 pairs at 3.93 Å, half of the Pu1–Pu3 pairs at 3.98 Å, half of the Pu2–Pu3 pairs at 3.99 Å and half at 6.04 Å", "energy_meV_per_magnetic_atom": -1.1}, {"order": "parallel spins", "energy_meV_per_magnetic_atom": 0}]}, "structure": {"cell": {"a": 7.054, "b": 7.425, "c": 7.699, "alpha": 62.53, "beta": 65.18, "gamma": 66.92}, "sites": [["K", "2i", 0.4363, 0.3688, 0.2945], ["Hg", "1a", 0, 0, 0], ["Pu", "1b", 0, 0, 0.5], ["Pu", "1c", 0, 0.5, 0], ["Pu", "1d", 0.5, 0, 0], ["O", "2i", 0.0466, 0.5814, 0.1627], ["O", "2i", 0.1215, 0.7306, 0.7546], ["O", "2i", 0.126, 0.1591, 0.5076], ["O", "2i", 0.3028, 0.894, 0.2705], ["O", "2i", 0.3199, 0.9691, 0.8699], ["O", "2i", 0.3343, 0.2961, 0.9725]], "relaxed_in": "r²SCAN", "starting_structure": "a calculated one from the Alexandria database"}, "ground_state": {"method": "r²SCAN", "program": "dft", "energy_above_hull_meV_per_atom": 63}, "notes_on_the_results": {"notes": ["By their coarse meshes of k-points, the list's energies can be several meV off.", "The crystal's relaxation began in space group R-3m with 18 atoms in the primitive cell, and didn't keep that symmetry.", "The magnetic order is undecided, since the lowest states are too close to rank with confidence. One of them has opposed spins and no net moment, and the values are for another. Spins are parallel out to 3.93 Å, and opposed in all of the Pu1–Pu3 pairs at 3.98 Å and in all of the Pu2–Pu3 pairs at 3.99 Å. The pairs that O bridges at over 140° are Pu–O–Pu at 3.99 Å (141 to 142°), all opposed.", "This is the lowest state found from 21 collinear starts. The list's distances and energies, per Pu, are from rougher runs with fewer k-points, on one structure close to the final one. With the two compared states relaxed and with the full k-points, this state lies 3.3 meV per Pu below parallel spins. The list leaves out further states."]}}